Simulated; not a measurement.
{"formula": "Ba3SbBO3", "space_group": "P6_3/mmc", "property": "Seebeck coefficient against doping and temperature", "of": {"carriers": "electrons"}, "method": {"name": "Boltzmann equation at a constant relaxation time, on r²SCAN's bands with spin–orbit coupling and without rVV10", "program": "The DFT code and BoltzTraP2 26.3.1", "known_error": "In our only tests with gaps over 1 eV in r²SCAN, on three oxides and TiCoSb, whose gaps reach 2.2 eV, it fell short of all 14 measured coefficients, typically by a third. Our checks add no k-points between the lines that a note describes, so a value can occasionally be off by several times what they show, above all where many bands cross near an edge, as in a supercell."}, "notes": ["Each mass is that of one parabolic band with as many electrons and the same conductivity or Seebeck coefficient.", "The values without an axis are for grains of all orientations side by side.", "While one sign of carrier conducts, the coefficient depends on how the relaxation time changes with energy, and not on its length. The second set of values has scattering in proportion to the density of states, which in doped crystals missed measurements by more, nearly always falling short, and sometimes had the wrong sign.", "Doping only moves the Fermi level in the static crystal's bands, which is crude at 10²¹ per cm³. Phonon drag and polarons are left out, and whether the crystal can be so doped or so heated isn't calculated.", "The remaining notes are on the crystal's structure and ground state.", "The gap in r²SCAN+rVV10 is typically 20 to 30% too narrow, by our tests."], "caution": "Some of these results are doubtful; see the notes after them.", "structure": {"cell": {"a": 5.571, "c": 14.535}, "sites": [["Ba", "2b", 0, 0, 0.25], ["Ba", "4f", "1/3", "2/3", 0.6094], ["Sb", "2a", 0, 0, 0], ["B", "2c", "1/3", "2/3", 0.25], ["O", "6h", 0.4774, 0.9548, 0.25]], "relaxed_in": "r²SCAN+rVV10", "starting_structure": "a calculated one, made by putting other elements into a structure from the Materials Project or the Crystallography Open Database and relaxing it with the learned potential PET-OMat"}, "values": {"net_doping_per_cm3": [1e+18, 1e+19, 1e+20, 1e+21], "seebeck_coefficient_microvolt_per_K": {"300 K": [-601, -404, null, -99], "600 K": [-722, -524, -330, -156], "900 K": [-774, -576, -378, -188]}, "seebeck_coefficient_with_scattering_by_density_of_states_microvolt_per_K": {"300 K": [-522, -326, -143, null], "600 K": [-631, -434, -241, null], "900 K": [-709, -511, -316, -149]}, "seebeck_coefficient_by_axis_microvolt_per_K": {"a": {"300 K": [-615, -418, -237, -123], "600 K": [-754, -556, -362, -184], "900 K": [-802, -604, -406, -212]}, "c": {"300 K": [null, null, null, null], "600 K": [-697, -499, -304, null], "900 K": [-745, -547, -350, null]}}, "conductivity_over_relaxation_time_1e18_per_ohm_m_s": {"300 K": [0.024, 0.24, 2.3, null], "600 K": [0.02, 0.2, 1.9, 17], "900 K": [0.016, 0.16, 1.6, 15]}, "conductivity_over_relaxation_time_by_axis_1e18_per_ohm_m_s": {"a": {"300 K": [0.013, 0.13, 1.3, 13], "600 K": [0.013, 0.13, 1.3, 13], "900 K": [0.012, 0.12, 1.2, 12]}, "c": {"300 K": [null, null, null, null], "600 K": [0.033, 0.33, 3.2, null], "900 K": [0.024, 0.24, 2.4, null]}}, "undoped_seebeck_coefficient_microvolt_per_K": {"900 K": null}, "undoped_seebeck_coefficient_with_scattering_by_density_of_states_microvolt_per_K": {"900 K": null}, "undoped_seebeck_coefficient_by_axis_microvolt_per_K": {"a": {"900 K": -675}, "c": {"900 K": null}}, "undoped_conductivity_over_relaxation_time_1e18_per_ohm_m_s": {"900 K": 0.00016}, "undoped_conductivity_over_relaxation_time_by_axis_1e18_per_ohm_m_s": {"a": {"900 K": 7.2e-05}, "c": {"900 K": 0.00033}}, "undoped_carriers_of_each_sign_per_cm3": {"900 K": 4400000000000000.0}, "fermi_level_above_the_conduction_band_bottom_eV": {"300 K": [-0.11, -0.05, 0.02, 0.13], "600 K": [-0.29, -0.17, -0.05, 0.1], "900 K": [-0.5, -0.32, -0.14, 0.06]}, "conductivity_mass_in_electron_masses": {"300 K": [1.2, 1.2, 1.2, null], "600 K": [1.4, 1.4, 1.5, 1.6], "900 K": [1.7, 1.7, 1.7, 1.9]}, "seebeck_mass_in_electron_masses": {"300 K": [2.3, 2.3, null, 3.6], "600 K": [2.9, 2.9, 3.0, 3.2], "900 K": [2.9, 2.9, 2.9, 2.9]}, "highest_power_factor_over_relaxation_time_1e10_W_per_m_K2_s": {"300 K": null, "600 K": 42, "900 K": 52}, "doping_at_that_power_factor_per_cm3": {"300 K": null, "600 K": 1e+21, "900 K": 1e+21}, "seebeck_coefficient_at_that_power_factor_microvolt_per_K": {"300 K": null, "600 K": -156, "900 K": -188}, "with_a_coefficient_of_at_least_100_microvolt_per_K": {"highest_power_factor_over_relaxation_time_1e10_W_per_m_K2_s": {"300 K": null}, "doping_at_that_power_factor_per_cm3": {"300 K": null}, "seebeck_coefficient_at_that_power_factor_microvolt_per_K": {"300 K": null}}, "gap_of_these_bands_eV": 1.87}, "ground_state": {"method": "r²SCAN+rVV10", "program": "dft", "energy_above_hull_meV_per_atom": 0, "magnetic_order": "none"}, "notes_on_the_results": {"notes": ["The bands have a gap of 1.87 eV, against a gap of 1.92 eV without spin–orbit coupling.", "The sums count the calculated bands' states within 1.2 eV of the band edges, with BoltzTraP2's limit on the Fermi function's argument (fd._FD_XMAX) set to 60. For the second set, our script finds the mean squared velocity at each energy in bins of 0.005 meV, on up to eight randomly shifted k-meshes.", "BoltzTraP2 interpolated the bands from 364 k-points that symmetry leaves distinct, and misses further points near the edges by about 1 meV. The crystal's lattice planes lie up to 14.5 Å apart, so each k-point near a band edge was put on a line of 12 across the zone, at right angles to those planes. As a check, the sums were repeated with lines of half as many, and with a Fourier series that is smoother from one line to the next, each time with other random shifts. That changes the given tables of Seebeck coefficients and conductivities by 5% or less, with a coefficient's size taken as at least 86 μV/K and at most 500. Any that it changes by over 5%, or doesn't give, is null, as is an axis's coefficient wherever its conductivity is. So is any mass or power factor that rests on one, or itself changes by over 10%, or whose best doping isn't settled.", "The undoped values hang on the gap, and the coefficient above all on the assumption that electrons and holes have the same relaxation time. At 900 K they hold only for a perfect crystal, since a real one's defects can outnumber so few carriers. At 300 and 600 K so few carriers cross the gap that they aren't given.", "The highest power factor is sought among the dopings of 10¹⁷ to 10²¹ per cm³ that give the coefficient the carriers' own sign, and leave the Fermi level within 0.5 eV of the gap. At 600 and 900 K it is still rising at one of those limits."]}, "run_times": {"this_property": ["r²SCAN single point, 2 runs (16 atoms): 13 s (32 k-points) and 16 s (147 k-points) on 4 vCPUs (Intel Xeon).", "r²SCAN single point with band energies, 2 runs (16 atoms, 32 k-points): 15 s (bands at 39 k-points) and 22 s (bands at 17 k-points) on 4 vCPUs.", "r²SCAN+SOC single point with band energies, 3 runs (16 atoms, 32 k-points): from 14 s (bands at 16 k-points) to 24 s (bands at 72 k-points) on 16 vCPUs, summing to 61 s.", "r²SCAN+SOC single point with band energies (16 atoms, 32 k-points, bands at 248 k-points): 1.7 min on 16 vCPUs (Intel Xeon).", "BoltzTraP2, band interpolation and Boltzmann transport, 3 runs (16 atoms, 11 bands): from 8 s (364 irreducible k-points) to 9 s (322 irreducible k-points) on 4 vCPUs (AMD EPYC), summing to 26 s.", "Together these used 50 vCPU-minutes."]}}